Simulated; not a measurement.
{"formula": "LaMg3Bi3", "space_group": "R-3", "property": "point defect", "of": {"defect": "interstitial Mg"}, "method": {"name": "HSE06 supercell at one k-point, with the atoms held where r²SCAN+rVV10 left them after a search in PBEsol, and corrected for its size", "program": "VASP 6.6.1, with our DFT code for the band gap and the permittivities, our DFT code for the step to the valence-band top, and pydefect 0.10.1 for the correction", "known_error": "This sort of defect wasn't checked systematically, but donors' levels deeper than 0.1 eV were 0.3 eV from measured ones on average, and anion vacancies' 0.5 eV. Any check of this hybrid's levels against measurement, here or in the notes, used r²SCAN's step from the supercell's highest filled level to the valence-band top. None was repeated with the hybrid's own step, which is used here. That step is calculated in our DFT code, and is taken to be the same in VASP."}, "notes": ["Charges from +2 to 0 were calculated, in a supercell of 56 atoms whose images lie 12.2 Å apart. There, at one mean-value k-point, away from Γ, VASP relaxed seven defect structures with PBEsol, and then, with r²SCAN+rVV10, the best at each charge that the defect held. A relaxation stops, often at its first step in the second functional, once it is predicted to gain under 4 meV more in the first or 8 meV in the second, and that gain is counted. One that runs out of steps may have up to 50 meV left. The size correction (after Kumagai and Oba) uses a static permittivity of 18 to 24 by axis.", "Only its likeliest places were calculated, so a lower one may have been missed. Only the nearest neighbours are listed, so longer bonds may be left out.", "The remaining notes are on the crystal's structure and ground state.", "Without spin–orbit coupling, the gap in r²SCAN+rVV10 of a compound of Pb, Bi or Po can be far wider than the real one, as it is in PbTe and Bi₂Te₃.", "With spin–orbit coupling a gap in r²SCAN+rVV10 is usually too narrow, so it needn't be nearer the real one than the gap without."], "caution": "Some of these results are doubtful; see the notes after them.", "values": {"host_band_gap_eV": 1.04, "stable_charges": [2, 1, 0], "further_charges_may_be_stable": true, "transition_levels": [{"charges": "+2/+1", "above_valence_band_eV": null, "below_conduction_band_eV": null}, {"charges": "+1/0", "above_valence_band_eV": null, "below_conduction_band_eV": null}]}, "structure": {"cell": {"a": 8.25, "c": 22.95}, "sites": [["La", "6c", 0, 0, 0.1663], ["Mg", "18f", 0.0022, 0.3343, 0.6235], ["Bi", "18f", 0.0014, 0.3319, 0.42]], "relaxed_in": "r²SCAN+rVV10", "starting_structure": "a guess, made by putting other elements into another crystal's structure, and relaxing or resizing it with learned potentials"}, "ground_state": {"method": "r²SCAN+rVV10", "program": "our DFT code", "energy_above_hull_meV_per_atom": 0, "magnetic_order": "none"}, "notes_on_the_results": {"notes": ["VASP then ran HSE06 on four of the defect's structures and on the perfect cell, with the atoms held. Those are the states that were stable in r²SCAN or might become so, and the hybrid hasn't tested any other charge. The valence-band top is the perfect cell's highest level, moved by HSE06's own step from its k-point to the true top, and the gap of 1.0 eV is HSE06's by our DFT code. These values leave out spin–orbit coupling, which narrows the ground state's gap by 0.48 eV. The step from the perfect cell's highest filled level to the valence-band top is 0.21 eV, by two HSE06 runs in our DFT code on r²SCAN+rVV10's structures: the perfect supercell at its one k-point, and the crystal's own cell on a k-mesh. Having only one k-point shifts that level, usually downwards through the exact exchange, and counting the step from it cancels that error.", "A carrier is widely spread in the hybrid. In so small a cell its exchange with itself and the size correction then make its level too deep, so that isn't settled.", "As the Fermi level rises through the gap, the defect's charge goes from +2 to +1, then 0. (+2/+1) isn't settled, and came out 0.71 eV above the valence-band top and 0.34 eV below the conduction-band bottom. (+1/0) isn't settled: at a charge of 0, a further electron may well be held like the one before it, but this method can't show by how much. It isn't known whether the defect can turn negative.", "Counting from the valence-band top, the study from r²SCAN+rVV10's energies, in the same gap, has (+2/+1) shallow, about 0.061 eV from the conduction-band bottom by a hydrogen-like model; (+1/0) shallow, about 0.015 eV from the conduction-band bottom by a hydrogen-like model.", "At a charge of +2, it has 6 Bi at 3.23 Å. At a charge of +1, with one unpaired electron, it has 6 Bi at 3.25 Å.", "At a charge of +1 a carrier has a wide orbital, which in so small a cell gains up to 0.07 eV too much by exchange with itself, so it may be bound that much less.", "Much of the conduction-band bottom lies on La, whose 4f levels r²SCAN+rVV10 misplaces, so the defect's levels are less sure than usual.", "These further numbers aren't settled. By HSE06's own states, at +2, +1 and 0, (+1/0) lies 0.39 eV inside the conduction band. The energy of so spread an electron depends on the cell. At its one k-point, the perfect crystal's lowest empty level lies 0.23 eV above the conduction-band bottom, and the electron gains up to 0.07 eV by exchange with itself."]}, "run_times": {"this_property": ["Our DFT code, r²SCAN single point, 2 runs (14 atoms): 7 s (25 k-points) and 18 s (98 k-points) on 4 vCPUs (AMD EPYC).", "Our DFT code, r²SCAN single point with band energies, 2 runs (14 atoms, 25 k-points): 8 s (bands at 32 k-points) and 15 s (bands at 44 k-points) on 16 vCPUs (AMD EPYC).", "Our DFT code, r²SCAN single point with band energies (14 atoms, 25 k-points, bands at 15 k-points): 11 s on 4 vCPUs (AMD EPYC).", "Our DFT code, HSE06 single point with band energies (14 atoms, 50 k-points, bands at 1 k-point): 2.5 min on 16 vCPUs (AMD EPYC).", "Our DFT code, r²SCAN single point with band energies (14 atoms, 50 k-points, bands at 4 k-points): 26 s on 4 vCPUs (Intel Xeon).", "Our DFT code, r²SCAN DFPT Γ-point phonons, permittivity and Born charges with their ground state (14 atoms, 4×4×4 k-mesh, 6×6×6 k-mesh for the density and further k-points of its own for the field's response): 3.4 min on 16 vCPUs (AMD EPYC).", "pydefect, finite-size charge corrections, 10 runs: 2 to 3 s each on 4 vCPUs, summing to 24 s.", "Our DFT code, HSE06 single point of the perfect supercell for the step to the valence-band top (56 atoms, 1 k-point): 94 s on 16 vCPUs (Intel Xeon).", "Our DFT code, HSE06 single point with band edges for the step to the valence-band top (14 atoms, 64 k-points): 80 s on 16 vCPUs (Intel Xeon).", "Its runs, timed or not, include those on the perfect crystal, and the semilocal search for the defect's structures."]}}